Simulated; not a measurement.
{"formula": "Ba3Zn2Sn2", "space_group": "C2/m", "property": "relaxed structure and formation energy", "method": {"name": "r²SCAN", "program": "dft", "known_error": "On alloys and other crystals with few anions or none in our tests, it missed measured formation enthalpies by 0.05 eV per atom and volumes by 1.5% on average. Its competing phases and elements may have used any of our builds. Put on one zero, their energies agreed within 0.13 meV per atom in nine of ten, but about one magnetic run in fifty ended in another state."}, "notes": ["A learned potential took the relaxation's first steps, and DFT finished it. No distortion of lower symmetry was looked for, except any that an order of spins or orbitals brings, so the crystal may be unstable against one.", "The values with spin–orbit coupling rest on a further run, with no atom moved. All the others leave it out.", "The hull is built from a list of measured and predicted phases of these elements, in the same method. Most of those were relaxed by a learned potential and then loosely by DFT, which in a few left the potential's cell as it was.", "The states at the Fermi level are averaged over about 0.1 eV.", "A label such as Ba1 counts that element's sites, in the structure's order.", "The formation energy is relative to bcc Ba, hcp Zn and grey Sn.", "Our list of phases has no other structure of this formula, so none was compared.", "r²SCAN puts grey tin, the reference for Sn, about 0.1 eV per atom too far below white tin, the metal (against the real difference in Mehl et al., arXiv:2010.07168). So a metal's formation energy can be about 0.1 eV too high for each Sn atom, as our fit to measured intermetallics also finds, with a wide scatter. That changes its energy above the hull only where elemental Sn is a competing phase."], "structure": {"cell": {"a": 12.63, "b": 5.093, "c": 8.254, "beta": 112.2}, "sites": [["Ba", "2a", 0, 0, 0], ["Ba", "4i", 0.1758, 0, 0.6372], ["Zn", "4i", 0.3007, 0, 0.0694], ["Sn", "4i", 0.4786, 0, 0.6679]], "relaxed_in": "r²SCAN", "before_relaxation": {"source": "a calculated one from the Alexandria database", "space_group": "C2/m", "cell": {"a": 12.667, "b": 5.137, "c": 8.233, "beta": 111.61}, "sites": [["Ba", "2a", 0, 0, 0], ["Ba", "4i", 0.1754, 0, 0.6349], ["Zn", "4i", 0.3015, 0, 0.069], ["Sn", "4i", 0.4766, 0, 0.6688]]}}, "values": {"formation_energy_eV_per_atom": -0.54, "energy_above_hull_meV_per_atom": 90, "cohesive_energy_eV_per_atom": 2.77, "band_gap_eV": 0.0, "states_at_fermi_level_per_eV_per_atom": 0.5, "unenhanced_sommerfeld_coefficient_mJ_per_K2_per_mol_of_atoms": 1.19, "density_g_per_cm3": 5.27, "volume_Å3_per_atom": 35.11, "magnetic_order": "none", "formation_energy_with_spin_orbit_eV_per_atom": -0.542, "band_gap_with_spin_orbit_eV": 0.0, "states_at_fermi_level_with_spin_orbit_per_eV_per_atom": 0.5, "dimensions_of_bonding": 3, "is_polar": false, "nearest_neighbours_Å": {"Zn–Sn": 2.81, "Ba–Zn": 3.31}, "neighbours": {"Ba1": "6 Zn (2 at 3.62 and 4 at 3.77 Å) and 4 Sn at 3.68 Å", "Ba2": "3 Zn (1 at 3.31 and 2 at 3.45 Å), 5 Sn (2 at 3.59, 2 at 3.64 and 1 at 3.74 Å) and 4 Ba (1 at 4.15, 2 at 4.28 and 1 at 4.35 Å)", "Zn": "1 Sn at 2.81 Å, 2 Zn at 2.89 Å and 6 Ba at 3.31 to 3.77 Å", "Sn": "1 Zn at 2.81 Å, 1 Sn at 3.02 Å (Zn–Sn–Sn 104°) and 7 Ba at 3.59 to 3.74 Å"}, "lowest_mixture_of_other_formulas": [{"formula": "BaZnSn", "space_group": "P6_3/mmc", "share_of_atoms": 0.5, "formation_energy_eV_per_atom": -0.636, "structure_is_from": "the Materials Project"}, {"formula": "Ba2Sn", "space_group": "Pnma", "share_of_atoms": 0.357, "formation_energy_eV_per_atom": -0.769, "structure_is_from": "the Materials Project"}, {"formula": "BaZn5", "space_group": "Cmcm", "share_of_atoms": 0.143, "formation_energy_eV_per_atom": -0.26, "structure_is_from": "the Materials Project"}], "energy_above_that_mixture_meV_per_atom": 90}, "notes_on_the_results": {"notes": ["No moments survive from a start with parallel spins."]}, "run_times": {"relaxation_and_ground_state": ["The learned potential PET-MAD, first guess at the structure, which DFT may not use (7 atoms): 11 s on 4 vCPUs (Intel Xeon).", "r²SCAN single point, 3 runs (7 atoms): from 11 s (144 k-points, light settings) to 18 s (144 k-points, spin-polarised, light settings) on 4 vCPUs (AMD EPYC), summing to 44 s.", "r²SCAN relaxation, 3 runs (7 atoms): from 12 s (200 k-points, 4 steps) to 24 s (400 k-points, 7 steps) on 16 vCPUs (AMD EPYC), summing to 49 s.", "r²SCAN single point with band energies (7 atoms, 200 k-points, bands at 239 k-points): 17 s on 16 vCPUs (AMD EPYC).", "r²SCAN single point with density of states (7 atoms, 100 k-points, 800-point k-mesh for the density of states): 13 s on 16 vCPUs (AMD EPYC).", "r²SCAN+SOC single point with density of states (7 atoms, 100 k-points, 800-point k-mesh for the density of states): 34 s on 16 vCPUs (AMD EPYC).", "Together these used 34 vCPU-minutes."]}}